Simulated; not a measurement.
{"formula": "CuAlOSe", "space_group": "P4/nmm", "property": "optical response and colour of a metal", "method": {"name": "r²SCAN", "program": "dft", "known_error": "In our tests on 21 metals, its reflectance near 633 nm missed the measured one by 4 percentage points in the median, but by 19 to 28 in copper, TiN and AuAl₂, and in an earlier test by 38 in VN."}, "notes": ["The spectrum is that of independent particles, without local fields or spin–orbit coupling. The free electrons' damping isn't calculated, but taken as 0.1 eV. The transitions between bands are smeared by 0.1 eV, and their lifetimes, which would smooth peaks and dips, are left out.", "A reflectance is a flat surface's at normal incidence, and the colour is that of its mirror reflection in daylight. They and ε are means over polarisations. The film is free-standing and has that mean ε, and the sunlight is AM1.5G. The sphere is far smaller than the wavelength, and a value for a range is a mean over photon energy.", "r²SCAN puts the filled d bands of Cu too high, so any transitions from them begin too low, in a true metal by some tenths of an eV.", "The lowest plasmon is taken as the first energy at which ε₁ rises through zero with an ε₂ under 2, or under 5 if that zero is sharp. The strongest peak of energy loss can lie far higher. Over 8 eV ε₁ often grazes zero, so the plasmon can be many eV wide, and another zero could have counted. Its energy hasn't been tested against measurement.", "The remaining notes are on the crystal's structure and ground state.", "r²SCAN puts Cu's and Ag's filled d levels too high, so such a compound's gap is typically 0.6 to 1.1 eV too narrow, and can close."], "values": {"unscreened_plasma_energy_of_free_electrons_eV": 1.97, "least_unscreened_plasma_energy_over_polarisations_eV": 0.99, "polarisation_of_plasmon_and_onset": "across c", "lowest_plasmon_eV": 12.46, "interband_onset_eV": null, "reflectance_percent": {"450 nm": 42, "550 nm": 37, "633 nm": 37, "650 nm": 36}, "permittivity_at_633_nm": {"ε1": 12, "ε2": 8.5}, "interband_ε2": {"0.5 eV": 3.7, "0.75 eV": 3.4, "1 eV": 4.2, "1.25 eV": 5.1, "1.5 eV": 6.9, "2 eV": 9.1, "3 eV": 9.7, "5 eV": 6.3}, "colour_CIELAB": {"L*": 68, "a*": 1, "b*": -4, "C*": 4}, "sunlight_absorbed_by_an_opaque_piece_percent": 65, "daylight_through_a_10_nm_film_percent": 39, "width_of_hyperbolic_range_eV": 0.11, "absorption_of_a_small_sphere_in_water_um2_per_um3": {"400 to 700 nm": 14, "700 to 1350 nm": 3.8}, "mean_interband_ε2_from_800_to_2500_nm": 4.6}, "structure": {"origin_choice": 2, "cell": {"a": 3.521, "c": 8.746}, "sites": [["Cu", "2a", 0.75, 0.25, 0], ["Al", "2c", 0.25, 0.25, 0.4087], ["O", "2b", 0.75, 0.25, 0.5], ["Se", "2c", 0.25, 0.25, 0.7985]], "relaxed_in": "r²SCAN", "starting_structure": "a calculated one from the Open Quantum Materials Database"}, "ground_state": {"method": "r²SCAN", "program": "dft", "energy_above_hull_meV_per_atom": 447, "magnetic_order": "none"}, "notes_on_the_results": {"notes": ["The free electrons' plasma energy is 1.97 eV (2.3 across c and 1.0 along c). The plasmon is given for light polarised across c, where the crystal conducts best. That polarisation's ε₁ first rises through zero at 0.61 eV, but with an ε₂ of 6.9 that is too damped to count as a plasmon. The lowest zero that is sharp, or has little loss, is the plasmon at 12.46 eV.", "Up to 8 eV, the mean ε₂ of the transitions between bands has local peaks of 13 at 2.7 eV, 7.6 at 6.2 eV and 8.7 at 7.4 eV. For light polarised across c, the ε₂ of the transitions between bands is already over 1 at 0.3 eV, the lowest energy that is looked at, so no onset is given. A clear window, in which it stays under 1 just above the plasmon, is looked for only where the plasmon lies under 5 eV.", "At 633 nm, depending on the polarisation, it reflects 36% across c and 38% along c, a contrast of 2 points.", "Between 0.5 and 5 eV, a small sphere of it in water absorbs with its most prominent peak at 3.40 eV, where its cross-section for each volume is 38 μm² per μm³ and ε is 0.03 + 6.2i for the polarisation that absorbs most. The sphere's plasmon needs ε₁ near −3.5 and a small ε₂.", "From 0.33 eV to 0.44 eV the crystal is hyperbolic: ε₁ is negative for one polarisation and positive for another, and in both larger in size than ε₂. The loss matters least at 0.35 eV, where ε is −24 + 16i across c and 4.7 + 3.3i along c. Its lower end is set by the positive ε₁, and just beyond it ε is 3.4 + 3.9i along c. Its upper end is set by the negative ε₁, and just beyond it ε is −10 + 11i across c."]}, "run_times": {"this_property": ["r²SCAN single point with independent-particle optics (8 atoms, 576 k-points, 35 empty bands): 4.5 min on 4 vCPUs (AMD EPYC)."]}}